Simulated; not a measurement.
{"formula": "BaAu12Al6", "space_group": "R-3m", "property": "optical response and colour of a metal", "method": {"name": "r²SCAN", "program": "dft", "known_error": "In our tests on 21 metals, its reflectance near 633 nm missed the measured one by 4 percentage points in the median, but by 19 to 28 in copper, TiN and AuAl₂, and in an earlier test by 38 in VN."}, "notes": ["The spectrum is that of independent particles, without local fields or spin–orbit coupling. The free electrons' damping isn't calculated, but taken as 0.1 eV. The transitions between bands are smeared by 0.1 eV, and their lifetimes, which would smooth peaks and dips, are left out.", "A reflectance is a flat surface's at normal incidence, and the colour is that of its mirror reflection in daylight. They and ε are means over polarisations. The film is free-standing and has that mean ε, and the sunlight is AM1.5G. The sphere is far smaller than the wavelength, and a value for a range is a mean over photon energy.", "r²SCAN puts the filled d bands of Au too high, so any transitions from them begin too low, in a true metal by some tenths of an eV.", "The lowest plasmon is taken as the first energy at which ε₁ rises through zero with an ε₂ under 2, or under 5 if that zero is sharp."], "structure": {"cell": {"a": 11.791, "c": 8.988}, "sites": [["Ba", "3a", 0, 0, 0], ["Au", "18g", 0.3812, 0, 0.5], ["Au", "18h", 0.0868, 0.9132, 0.3099], ["Al", "18h", 0.1379, 0.8621, 0.587]], "relaxed_in": "r²SCAN", "starting_structure": "a calculated one from the Alexandria database"}, "values": {"unscreened_plasma_energy_of_free_electrons_eV": 5.2, "least_unscreened_plasma_energy_over_polarisations_eV": 4.8, "polarisation_of_plasmon_and_onset": "along c", "lowest_plasmon_eV": null, "interband_onset_eV": null, "reflectance_percent": {"450 nm": 70, "550 nm": 76, "633 nm": 78, "650 nm": 78}, "permittivity_at_633_nm": {"ε1": -20, "ε2": 16}, "interband_ε2": {"0.5 eV": 147, "0.75 eV": 88, "1 eV": 59, "1.25 eV": 34, "1.5 eV": 24, "2 eV": 14, "3 eV": 5.9, "5 eV": 4.6}, "plasmonic_quality_−ε1/ε2_at_633_nm": 1.3, "colour_CIELAB": {"L*": 90, "a*": -1, "b*": 5, "C*": 5}, "sunlight_absorbed_by_an_opaque_piece_percent": 22, "daylight_through_a_10_nm_film_percent": 27, "width_of_hyperbolic_range_eV": 0.0, "absorption_of_a_small_sphere_in_water_um2_per_um3": {"400 to 700 nm": 18, "700 to 1350 nm": 2.4}, "mean_interband_ε2_from_800_to_2500_nm": 64}, "ground_state": {"method": "r²SCAN", "program": "dft", "energy_above_hull_meV_per_atom": 79, "magnetic_order": "none"}, "notes_on_the_results": {"notes": ["The free electrons' plasma energy is 5.20 eV (4.8 across c and 5.9 along c). The plasmon is given for light polarised along c, where the crystal conducts best. That polarisation's ε₁ first rises through zero at 10.05 eV, but with an ε₂ of 2.1 that is too damped to count as a plasmon. With such a loss a zero counts only if its width is under a fifth of its energy, and this one's width is 5.50 eV. That polarisation has no plasmon up to 20 eV.", "For light polarised along c, the ε₂ of the transitions between bands is already over 1 at 0.3 eV, the lowest energy that is looked at, so no onset is given.", "The absorption of a small sphere of it in water has no strong, clear peak between 0.5 and 5 eV, but rises to 90 μm² per μm³ by 5 eV. The sphere's plasmon needs ε₁ near −3.5 and a small ε₂."]}, "run_times": {"this_property": ["r²SCAN single point with independent-particle optics (19 atoms, 176 k-points, 240 bands, k·p interpolation between the k-points): 3.7 min on 4 vCPUs (AMD EPYC)."]}}